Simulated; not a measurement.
{"series": "on bare monoclinic HfO₂(-111): a precursor of Si dissociates at its bond to Cl", "what_changes": "the rest of the precursor", "about": "These values are gathered from the members' own records, and the series may have further members that aren't given here. A pair of members is compared in the methods that have both. The methods disagree on it if two put it in opposite orders, each by more than any stated margin, and it's otherwise too close to tell if one is within that margin. Signs are counted likewise. A percentage is null where the mean size is within the margin. Agreement between methods doesn't show that they're right.", "quantities": [{"quantity": "the adsorption energy, in eV", "methods_and_checks": ["Plane-wave PAW DFT on slabs in the DFT code, with no zero-point terms. A learned potential proposed the structures, r²SCAN+rVV10 converged them, and any other method is a single point on those. This sort of step missed our check against measurements. Against 2 measured activation energies of water's and methanol's sticking on Si(001), with zero-point terms added, r²SCAN+rVV10 was off by 0.45 eV on average (123% of their mean size), and too low in each. On the same structures the error was 0.27 eV (74%) in HSE06-D3(BJ), 0.33 eV (92%) in rev-vdW-DF2, 0.15 eV (40%) in RPBE. An apparent activation energy of sticking is only a rough measure of the saddle's energy from the gas. No precursor was checked. RPBE has no dispersion term, so can put a state that dispersion binds, as it does a large adsorbed molecule, far too high. The methods' agreement is therefore also counted without it."], "members": [{"member": "SiCl₄", "note": "Its own record lists a doubt.", "r²SCAN+rVV10": -1.8, "HSE06-D3(BJ)": -2.06, "rev-vdW-DF2": -1.46, "RPBE": -0.02, "ωB97M-V": -1.92}, {"member": "SiMe₃Cl", "note": "Its own record lists a doubt.", "r²SCAN+rVV10": -0.85, "HSE06-D3(BJ)": -0.99, "rev-vdW-DF2": -0.7, "RPBE": 0.21, "ωB97M-V": -0.91}], "agreement": {"margin": 0.03, "all methods but RPBE": {"on_each_member's_sign": {"agree": 2, "disagree": 0}, "on_each_pair's_order": {"agree": 1, "disagree": 0}}, "all methods": {"on_each_member's_sign": {"agree": 0, "disagree": 1, "too_close_to_tell": 1}, "on_each_pair's_order": {"agree": 1, "disagree": 0}}, "HSE06-D3(BJ) against r²SCAN+rVV10": {"on_each_member's_sign": {"agree": 2, "disagree": 0}, "on_each_pair's_order": {"agree": 1, "disagree": 0}, "mean_difference": -0.2, "mean_absolute_difference_as_percent_of_the_mean_size": 15.1, "mean_absolute_difference_in_changes_between_members_as_percent_of_their_mean_size": 12.6}, "rev-vdW-DF2 against r²SCAN+rVV10": {"on_each_member's_sign": {"agree": 2, "disagree": 0}, "on_each_pair's_order": {"agree": 1, "disagree": 0}, "mean_difference": 0.245, "mean_absolute_difference_as_percent_of_the_mean_size": 18.5, "mean_absolute_difference_in_changes_between_members_as_percent_of_their_mean_size": 20.0}, "ωB97M-V against r²SCAN+rVV10": {"on_each_member's_sign": {"agree": 2, "disagree": 0}, "on_each_pair's_order": {"agree": 1, "disagree": 0}, "mean_difference": -0.09, "mean_absolute_difference_as_percent_of_the_mean_size": 6.8, "mean_absolute_difference_in_changes_between_members_as_percent_of_their_mean_size": 6.3}, "RPBE against r²SCAN+rVV10": {"on_each_member's_sign": {"agree": 0, "disagree": 1, "too_close_to_tell": 1}, "on_each_pair's_order": {"agree": 1, "disagree": 0}, "mean_difference": 1.42, "mean_absolute_difference_as_percent_of_the_mean_size": 107.2, "mean_absolute_difference_in_changes_between_members_as_percent_of_their_mean_size": 75.8}}}]}